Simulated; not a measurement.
{"formula": "Sr2Pt6Ge3", "space_group": "P-62m", "property": "optical response and colour of a metal", "method": {"name": "r²SCAN", "program": "dft", "known_error": "In our tests on 21 metals, its reflectance near 633 nm missed the measured one by 4 percentage points in the median, but by 19 to 28 in copper, TiN and AuAl₂, and in an earlier test by 38 in VN."}, "notes": ["The spectrum is that of independent particles, without local fields or spin–orbit coupling. The free electrons' damping isn't calculated, but taken as 0.1 eV. The transitions between bands are smeared by 0.1 eV, and their lifetimes, which would smooth peaks and dips, are left out.", "A reflectance is a flat surface's at normal incidence, and the colour is that of its mirror reflection in daylight. They and ε are means over polarisations. The film is free-standing and has that mean ε, and the sunlight is AM1.5G. The sphere is far smaller than the wavelength, and a value for a range is a mean over photon energy. The dip is the lowest clear local minimum from 390 to 750 nm, and its place is only rough.", "The lowest plasmon is taken as the first energy at which ε₁ rises through zero with an ε₂ under 2, or under 5 if that zero is sharp. The strongest peak of energy loss can lie far higher. Over 8 eV ε₁ often grazes zero, so the plasmon can be many eV wide, and another zero could have counted. Its energy hasn't been tested against measurement."], "values": {"unscreened_plasma_energy_of_free_electrons_eV": 3.35, "least_unscreened_plasma_energy_over_polarisations_eV": 3.07, "polarisation_of_plasmon_and_onset": "along c", "lowest_plasmon_eV": 13.25, "interband_onset_eV": null, "reflectance_percent": {"450 nm": 49, "550 nm": 50, "633 nm": 50, "650 nm": 50}, "permittivity_at_633_nm": {"ε1": 2.5, "ε2": 18}, "dip_in_reflectance": {"wavelength_nm": 460, "reflectance_percent": 49}, "interband_ε2": {"0.5 eV": 58, "0.75 eV": 34, "1 eV": 35, "1.25 eV": 20, "1.5 eV": 17, "2 eV": 18, "3 eV": 15, "5 eV": 5.1}, "colour_CIELAB": {"L*": 76, "a*": 0, "b*": 1, "C*": 1}, "sunlight_absorbed_by_an_opaque_piece_percent": 45, "daylight_through_a_10_nm_film_percent": 26, "width_of_hyperbolic_range_eV": 0.0, "absorption_of_a_small_sphere_in_water_um2_per_um3": {"400 to 700 nm": 15, "700 to 1350 nm": 6.5}, "mean_interband_ε2_from_800_to_2500_nm": 31}, "structure": {"cell": {"a": 7.548, "c": 4.298}, "sites": [["Sr", "2c", "1/3", "2/3", 0], ["Pt", "3f", 0.2087, 0, 0], ["Pt", "3g", 0.6971, 0, 0.5], ["Ge", "3g", 0.3693, 0, 0.5]], "relaxed_in": "r²SCAN", "starting_structure": "a calculated one from the Alexandria database"}, "ground_state": {"method": "r²SCAN", "program": "dft", "energy_above_hull_meV_per_atom": 84, "magnetic_order": "none"}, "notes_on_the_results": {"notes": ["The free electrons' plasma energy is 3.35 eV (3.1 across c and 3.9 along c). The plasmon is given for light polarised along c, where the crystal conducts best. That polarisation's ε₁ first rises through zero at 1.34 eV, but with an ε₂ of 14 that is too damped to count as a plasmon. The lowest zero that is sharp, or has little loss, is the plasmon at 13.25 eV.", "For light polarised along c, the ε₂ of the transitions between bands is already over 1 at 0.3 eV, the lowest energy that is looked at, so no onset is given. A clear window, in which it stays under 1 just above the plasmon, is looked for only where the plasmon lies under 5 eV.", "The absorption of a small sphere of it in water has no strong, clear peak between 0.5 and 5 eV, but rises to 66 μm² per μm³ by 5 eV. The sphere's plasmon needs ε₁ near −3.5 and a small ε₂.", "From 4.54 eV to 5.00 eV, ε₁ is negative for one polarisation and positive for another, and that is the widest of several such stretches. But to count as hyperbolic it has to be larger in size than ε₂ in both, and no such range is 0.05 eV wide. Within that stretch it comes nearest at 4.72 eV, where ε is 0.69 + 5.7i across c and −0.95 + 5.1i along c."]}, "run_times": {"this_property": ["r²SCAN single point with independent-particle optics (11 atoms, 360 k-points, 188 bands, k·p interpolation between the k-points): 2.8 min on 4 vCPUs (Intel Xeon)."]}}